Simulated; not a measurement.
{"formula": "LiEuBr4", "space_group": "I4_1/a", "property": "band gap", "method": {"name": "HSE06, without phonons or spin–orbit coupling", "program": "dft", "known_error": "We have no test on trivalent europium, whose empty 4f level may set the gap, and in our tests on three chalcogenides of divalent europium, whose gaps start from 4f levels, HSE06 was 1 to 1.5 eV narrower than the measured gap."}, "notes": ["HSE06 with spin–orbit coupling isn't set up here for magnets.", "Spin–orbit coupling, which is left out, splits a partly filled f shell, and may change this gap markedly.", "The remaining notes are on the crystal's structure and ground state.", "r²SCAN can make the volume of a compound of divalent Eu 5% too small. It also binds trivalent Eu too weakly, by about 0.6 eV for each Eu atom beyond its usual error, in our test against measurement."], "caution": "The crystal's structure or ground state is in some doubt; see the notes after the results.", "structure": {"origin_choice": 2, "cell": {"a": 6.918, "c": 13.931}, "sites": [["Li", "4a", 0, 0.25, 0.125], ["Eu", "4b", 0, 0.25, 0.625], ["Br", "16f", 0.1717, 0.024, 0.7916]], "relaxed_in": "r²SCAN+rVV10", "starting_structure": "a calculated one, made by putting other elements into a structure from the Materials Project or the Crystallography Open Database and relaxing it with the learned potential PET-OMat"}, "values": {"band_gap_eV": 0.63, "gap_type": "direct", "valence_top_at": "Γ", "conduction_bottom_at": "Γ", "least_direct_gap_eV": 0.63, "band_gap_with_spin_orbit_eV": null}, "ground_state": {"method": "r²SCAN+rVV10", "program": "dft", "energy_above_hull_meV_per_atom": 32, "band_gap_eV": 0.0, "magnetic_order": "ferromagnetic"}, "notes_on_the_results": {"notes": ["Both edges belong to the majority spin.", "The structure was relaxed as a metal's, since r²SCAN+rVV10 leaves it no gap.", "The remaining notes are on the crystal's structure and ground state.", "Its Eu has a moment of about 6 μB, which marks it as trivalent, or nearly so. The real trivalent ion has no moment in its ground state, since its orbital moment, which is left out here, cancels its spin. r²SCAN+rVV10 also puts its one empty majority-spin 4f level at or just above the Fermi level, which closes any real gap or makes it far too narrow.", "r²SCAN puts europium's filled 4f states too high, which often closes a gap, and then makes its magnetic order unreliable. In that functional the crystal's electrons nearly fill whole bands, so the real one may well be a semiconductor.", "r²SCAN+rVV10 can choose the wrong magnetic order in a metal."]}, "run_times": {"this_property": ["HSE06 single point with band energies, 2 runs (12 atoms, 4×4×4 k-mesh, spin-polarised): 82 s (bands at 3 k-points) and 91 s (bands at 4 k-points) on 16 vCPUs (Intel Xeon).", "HSE06 single point with band energies (12 atoms, 4×4×4 k-mesh, bands at 4 k-points, spin-polarised): 49 s on 32 vCPUs (Intel Xeon).", "PBEsol+U single point, 2 runs (12 atoms, 16 k-points, spin-polarised): 18 to 20 s each on 4 vCPUs (Intel Xeon).", "PBEsol+U search for the lowest filling of the orbitals (12 atoms, 16 k-points, spin-polarised, light settings): 2.5 min on 4 vCPUs (Intel Xeon).", "Together these used 85 vCPU-minutes."]}}